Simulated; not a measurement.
{"formula": "ZrAl8C7", "space_group": "R-3m", "property": "optical response and colour of a metal", "method": {"name": "r²SCAN", "program": "dft", "known_error": "In our tests on 21 metals, its reflectance near 633 nm missed the measured one by 4 percentage points in the median, but by 19 to 28 in copper, TiN and AuAl₂, and in an earlier test by 38 in VN."}, "notes": ["The spectrum is that of independent particles, without local fields or spin–orbit coupling. The free electrons' damping isn't calculated, but taken as 0.1 eV. The transitions between bands are smeared by 0.1 eV, and their lifetimes, which would smooth peaks and dips, are left out.", "A reflectance is a flat surface's at normal incidence, and the colour is that of its mirror reflection in daylight. They and ε are means over polarisations. The film is free-standing and has that mean ε, and the sunlight is AM1.5G. The sphere is far smaller than the wavelength, and a value for a range is a mean over photon energy."], "caution": "Some of these results are doubtful; see the notes after them.", "structure": {"cell": {"a": 3.343, "c": 57.824}, "sites": [["Zr", "3a", 0, 0, 0], ["Al", "6c", 0, 0, 0.1839], ["Al", "6c", 0, 0, 0.2544], ["Al", "6c", 0, 0, 0.3733], ["Al", "6c", 0, 0, 0.4438], ["C", "3b", 0, 0, 0.5], ["C", "6c", 0, 0, 0.217], ["C", "6c", 0, 0, 0.3095], ["C", "6c", 0, 0, 0.4066]], "relaxed_in": "r²SCAN", "starting_structure": "a calculated one from the Materials Cloud three-dimensional crystals database, as copied in the data set Massive Atomic Diversity"}, "values": {"unscreened_plasma_energy_of_free_electrons_eV": null, "polarisation_of_plasmon_and_onset": "none, as they are those of the mean ε", "lowest_plasmon_eV": null, "interband_onset_eV": 1.33, "reflectance_percent": {"450 nm": 31, "550 nm": 31, "633 nm": 30, "650 nm": 31}, "permittivity_at_633_nm": {"ε1": 10, "ε2": 4.4}, "interband_ε2": {"0.5 eV": 0.42, "0.75 eV": 0.23, "1 eV": 0.43, "1.25 eV": 0.68, "1.5 eV": 2.5, "2 eV": 4.2, "3 eV": 4.1, "5 eV": 9.2}, "colour_CIELAB": {"L*": 62, "a*": -2, "b*": 2, "C*": 3}, "sunlight_absorbed_by_an_opaque_piece_percent": 71, "daylight_through_a_10_nm_film_percent": 53, "width_of_hyperbolic_range_eV": 0.0, "absorption_of_a_small_sphere_in_water_um2_per_um3": {"400 to 700 nm": 8.3, "700 to 1350 nm": 1.1}, "mean_interband_ε2_from_800_to_2500_nm": 0.73}, "ground_state": {"method": "r²SCAN", "program": "dft", "energy_above_hull_meV_per_atom": 11, "magnetic_order": "none"}, "notes_on_the_results": {"notes": ["In this method it is a semimetal, whose few free carriers depend on how the Fermi level is smeared. Their plasma energy comes out about 0.7 eV (0.8 across c and 0.2 along c), which is too rough to count as a value, and the plasmon gets none either.", "Up to 8 eV, the mean ε₂ of the transitions between bands has local peaks of 6.6 at 2.7 eV and 13 at 5.9 eV. It first reaches 1 at 1.33 eV.", "At 633 nm, depending on the polarisation, it reflects 31% across c and 28% along c, a contrast of 3 points.", "Between 0.5 and 5 eV, a small sphere of it in water absorbs with its most prominent peak at 2.88 eV, where its cross-section for each volume is 15 μm² per μm³ and ε is 4.2 + 6.1i for the polarisation that absorbs most. The sphere's plasmon needs ε₁ near −3.5 and a small ε₂.", "From 6.14 eV to 7.76 eV, ε₁ is negative for one polarisation and positive for another. But to count as hyperbolic it has to be larger in size than ε₂ in both, and no such range is 0.05 eV wide. Within that stretch it comes nearest at 6.40 eV, where ε is 2.8 + 11i across c and −2.6 + 11i along c.", "The remaining notes are on the crystal's structure and ground state.", "The ground state's bands, in r²SCAN, touch or overlap only slightly, and that functional can close a real gap."]}, "run_times": {"this_property": ["r²SCAN single point with independent-particle optics (16 atoms, 338 k-points, 66 empty bands): 15 min on 4 vCPUs (Intel Xeon)."]}}